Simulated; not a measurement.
{"series": "In adatoms at steps of Pt", "what_changes": "the step", "about": "These values are gathered from the members' own records, and the series may have further members that aren't given here. A pair of members is compared in the methods that have both. The methods disagree on it if two put it in opposite orders, each by more than any stated margin, and it's otherwise too close to tell if one is within that margin. Signs are counted likewise. A percentage is null where the mean size is within the margin. Agreement between methods doesn't show that they're right.", "quantities": [{"quantity": "barrier for hopping along the step's foot, in eV", "methods_and_checks": ["Plane-wave PAW in the DFT code. Sites and paths were searched on a learned potential that was corrected to each member's first method, and were converged in every semilocal one, while any hybrid's values are single points. The steps lie only four to six rows apart, and wider terraces weren't tried. That, the slab's thinness and its k-mesh can each move a small value by a large part of itself. A barrier for hopping is the highest saddle on the lowest route that was found from the adatom's lowest site to a copy of it, less that site's energy. Against 5 measured barriers along steps, r²SCAN+rVV10's median error is 35% (0.27 eV), and against 10 measured Ehrlich–Schwoebel barriers it is 0.15 eV (120% of their mean size), with 0.68 eV the worst. PBEsol's are 39% and 136%, and RPBE's 30% and 98%. Always guessing the median measured value would err by 18% and 0.05 eV (44%), so both miss our marks. It was noticed afterwards that one measured descent probably counts from a trap at the step's brink. Counted so, r²SCAN+rVV10's median error falls to 0.10 eV (85%), which still misses. Real steps have kinks, at which descent can be easier."], "members": [{"member": "a B step (with a triangular microfacet) of Pt(111)", "note": "Its own record lists a doubt.", "PBEsol": 0.296, "r²SCAN+rVV10": 0.277, "RPBE": 0.188}, {"member": "a close-packed step of Pt(100)", "note": "Its own record lists a doubt.", "r²SCAN+rVV10": 0.42, "PBEsol": 0.419, "RPBE": 0.326}, {"member": "an A step (with a square microfacet) of Pt(111)", "note": "Its own record lists a doubt.", "PBEsol": 0.435, "r²SCAN+rVV10": 0.407, "RPBE": 0.334}], "agreement": {"margin": 0.02, "all methods": {"on_each_member's_sign": {"agree": 3, "disagree": 0}, "on_each_pair's_order": {"agree": 2, "disagree": 0, "too_close_to_tell": 1}}, "r²SCAN+rVV10 against PBEsol": {"on_each_member's_sign": {"agree": 3, "disagree": 0}, "on_each_pair's_order": {"agree": 2, "disagree": 0, "too_close_to_tell": 1}, "mean_difference": -0.0153, "mean_absolute_difference_as_percent_of_the_mean_size": 4.2, "mean_absolute_difference_in_changes_between_members_as_percent_of_their_mean_size": 20.9}, "RPBE against PBEsol": {"on_each_member's_sign": {"agree": 3, "disagree": 0}, "on_each_pair's_order": {"agree": 2, "disagree": 0, "too_close_to_tell": 1}, "mean_difference": -0.101, "mean_absolute_difference_as_percent_of_the_mean_size": 26.3, "mean_absolute_difference_in_changes_between_members_as_percent_of_their_mean_size": 10.8}}}, {"quantity": "Ehrlich–Schwoebel barrier, by a hop, in eV", "methods_and_checks": ["Plane-wave PAW in the DFT code. Sites and paths were searched on a learned potential that was corrected to each member's first method, and were converged in every semilocal one, while any hybrid's values are single points. The steps lie only four to six rows apart, and wider terraces weren't tried. That, the slab's thinness and its k-mesh can each move a small value by a large part of itself. An Ehrlich–Schwoebel barrier is the descent's saddle less that of the terrace's hop. Against 5 measured barriers along steps, r²SCAN+rVV10's median error is 35% (0.27 eV), and against 10 measured Ehrlich–Schwoebel barriers it is 0.15 eV (120% of their mean size), with 0.68 eV the worst. PBEsol's are 39% and 136%, and RPBE's 30% and 98%. Always guessing the median measured value would err by 18% and 0.05 eV (44%), so both miss our marks. It was noticed afterwards that one measured descent probably counts from a trap at the step's brink. Counted so, r²SCAN+rVV10's median error falls to 0.10 eV (85%), which still misses. Real steps have kinks, at which descent can be easier."], "members": [{"member": "a B step (with a triangular microfacet) of Pt(111)", "note": "Its own record lists a doubt.", "PBEsol": 0.159, "r²SCAN+rVV10": 0.217, "RPBE": 0.156}, {"member": "a close-packed step of Pt(100)", "note": "Its own record lists a doubt.", "r²SCAN+rVV10": 0.204, "PBEsol": 0.17, "RPBE": 0.114}, {"member": "an A step (with a square microfacet) of Pt(111)", "note": "Its own record lists a doubt.", "PBEsol": 0.077, "r²SCAN+rVV10": 0.122, "RPBE": 0.044}], "agreement": {"margin": 0.02, "all methods": {"on_each_member's_sign": {"agree": 3, "disagree": 0}, "on_each_pair's_order": {"agree": 2, "disagree": 0, "too_close_to_tell": 1}}, "r²SCAN+rVV10 against PBEsol": {"on_each_member's_sign": {"agree": 3, "disagree": 0}, "on_each_pair's_order": {"agree": 2, "disagree": 0, "too_close_to_tell": 1}, "mean_difference": 0.0457, "mean_absolute_difference_as_percent_of_the_mean_size": 33.7, "mean_absolute_difference_in_changes_between_members_as_percent_of_their_mean_size": 25.8}, "RPBE against PBEsol": {"on_each_member's_sign": {"agree": 3, "disagree": 0}, "on_each_pair's_order": {"agree": 2, "disagree": 0, "too_close_to_tell": 1}, "mean_difference": -0.0307, "mean_absolute_difference_as_percent_of_the_mean_size": 22.7, "mean_absolute_difference_in_changes_between_members_as_percent_of_their_mean_size": 57.0}}}, {"quantity": "Ehrlich–Schwoebel barrier, by exchange, in eV", "methods_and_checks": ["Plane-wave PAW in the DFT code. Sites and paths were searched on a learned potential that was corrected to each member's first method, and were converged in every semilocal one, while any hybrid's values are single points. The steps lie only four to six rows apart, and wider terraces weren't tried. That, the slab's thinness and its k-mesh can each move a small value by a large part of itself. An Ehrlich–Schwoebel barrier is the descent's saddle less that of the terrace's hop. Against 5 measured barriers along steps, r²SCAN+rVV10's median error is 35% (0.27 eV), and against 10 measured Ehrlich–Schwoebel barriers it is 0.15 eV (120% of their mean size), with 0.68 eV the worst. PBEsol's are 39% and 136%, and RPBE's 30% and 98%. Always guessing the median measured value would err by 18% and 0.05 eV (44%), so both miss our marks. It was noticed afterwards that one measured descent probably counts from a trap at the step's brink. Counted so, r²SCAN+rVV10's median error falls to 0.10 eV (85%), which still misses. Real steps have kinks, at which descent can be easier."], "members": [{"member": "a B step (with a triangular microfacet) of Pt(111)", "note": "Its own record lists a doubt.", "PBEsol": 0.768, "r²SCAN+rVV10": 0.722, "RPBE": 0.799}, {"member": "a close-packed step of Pt(100)", "note": "Its own record lists a doubt.", "r²SCAN+rVV10": 0.395, "PBEsol": 0.498, "RPBE": 0.443}, {"member": "an A step (with a square microfacet) of Pt(111)", "note": "Its own record lists a doubt.", "PBEsol": 0.559, "r²SCAN+rVV10": 0.56, "RPBE": 0.534}], "agreement": {"margin": 0.02, "all methods": {"on_each_member's_sign": {"agree": 3, "disagree": 0}, "on_each_pair's_order": {"agree": 3, "disagree": 0}}, "r²SCAN+rVV10 against PBEsol": {"on_each_member's_sign": {"agree": 3, "disagree": 0}, "on_each_pair's_order": {"agree": 3, "disagree": 0}, "mean_difference": -0.0493, "mean_absolute_difference_as_percent_of_the_mean_size": 8.2, "mean_absolute_difference_in_changes_between_members_as_percent_of_their_mean_size": 38.5}, "RPBE against PBEsol": {"on_each_member's_sign": {"agree": 3, "disagree": 0}, "on_each_pair's_order": {"agree": 3, "disagree": 0}, "mean_difference": -0.0163, "mean_absolute_difference_as_percent_of_the_mean_size": 6.1, "mean_absolute_difference_in_changes_between_members_as_percent_of_their_mean_size": 31.9}}}, {"quantity": "energy at the step's foot, from the terrace, in eV", "methods_and_checks": ["Plane-wave PAW in the DFT code. Sites and paths were searched on a learned potential that was corrected to each member's first method, and were converged in every semilocal one, while any hybrid's values are single points. The steps lie only four to six rows apart, and wider terraces weren't tried. That, the slab's thinness and its k-mesh can each move a small value by a large part of itself. It is negative where the step's foot binds the adatom more strongly than the terrace does. It wasn't checked against measurements."], "members": [{"member": "a B step (with a triangular microfacet) of Pt(111)", "note": "Its own record lists a doubt.", "PBEsol": -0.629, "r²SCAN+rVV10": -0.624, "RPBE": -0.369}, {"member": "a close-packed step of Pt(100)", "note": "Its own record lists a doubt.", "r²SCAN+rVV10": -0.255, "PBEsol": -0.226, "RPBE": -0.147}, {"member": "an A step (with a square microfacet) of Pt(111)", "note": "Its own record lists a doubt.", "PBEsol": -0.825, "r²SCAN+rVV10": -0.827, "RPBE": -0.564}], "agreement": {"margin": 0.02, "all methods": {"on_each_member's_sign": {"agree": 3, "disagree": 0}, "on_each_pair's_order": {"agree": 3, "disagree": 0}}, "r²SCAN+rVV10 against PBEsol": {"on_each_member's_sign": {"agree": 3, "disagree": 0}, "on_each_pair's_order": {"agree": 3, "disagree": 0}, "mean_difference": -0.00867, "mean_absolute_difference_as_percent_of_the_mean_size": 2.1, "mean_absolute_difference_in_changes_between_members_as_percent_of_their_mean_size": 5.7}, "RPBE against PBEsol": {"on_each_member's_sign": {"agree": 3, "disagree": 0}, "on_each_pair's_order": {"agree": 3, "disagree": 0}, "mean_difference": 0.2, "mean_absolute_difference_as_percent_of_the_mean_size": 35.7, "mean_absolute_difference_in_changes_between_members_as_percent_of_their_mean_size": 30.4}}}, {"quantity": "adsorption energy at the step's foot, in eV", "methods_and_checks": ["Plane-wave PAW in the DFT code. Sites and paths were searched on a learned potential that was corrected to each member's first method, and were converged in every semilocal one, while any hybrid's values are single points. The steps lie only four to six rows apart, and wider terraces weren't tried. That, the slab's thinness and its k-mesh can each move a small value by a large part of itself. An adsorption energy is from the clean slab and the free atom, and is negative where the atom binds. Against 26 measured adsorption energies of metal atoms, nearly all on metals, r²SCAN+rVV10's median error is 26% (0.53 eV; always guessing the measured median gives 15%), and it binds too strongly in 21. That misses our mark of 10%."], "members": [{"member": "a B step (with a triangular microfacet) of Pt(111)", "note": "Its own record lists a doubt.", "PBEsol": -4.647, "r²SCAN+rVV10": -4.744, "RPBE": -3.596}, {"member": "a close-packed step of Pt(100)", "note": "Its own record lists a doubt.", "r²SCAN+rVV10": -4.966, "PBEsol": -4.83, "RPBE": -3.785}, {"member": "an A step (with a square microfacet) of Pt(111)", "note": "Its own record lists a doubt.", "PBEsol": -4.817, "r²SCAN+rVV10": -4.916, "RPBE": -3.772}], "agreement": {"margin": 0.02, "all methods": {"on_each_member's_sign": {"agree": 3, "disagree": 0}, "on_each_pair's_order": {"agree": 2, "disagree": 0, "too_close_to_tell": 1}}, "r²SCAN+rVV10 against PBEsol": {"on_each_member's_sign": {"agree": 3, "disagree": 0}, "on_each_pair's_order": {"agree": 2, "disagree": 0, "too_close_to_tell": 1}, "mean_difference": -0.111, "mean_absolute_difference_as_percent_of_the_mean_size": 2.3, "mean_absolute_difference_in_changes_between_members_as_percent_of_their_mean_size": 21.3}, "RPBE against PBEsol": {"on_each_member's_sign": {"agree": 3, "disagree": 0}, "on_each_pair's_order": {"agree": 2, "disagree": 0, "too_close_to_tell": 1}, "mean_difference": 1.05, "mean_absolute_difference_as_percent_of_the_mean_size": 22.0, "mean_absolute_difference_in_changes_between_members_as_percent_of_their_mean_size": 3.3}}}]}